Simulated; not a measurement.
{"formula": "Ti5WPd4", "space_group": "P4/mmm", "property": "magnetic ground state among collinear orders", "method": {"name": "r²SCAN", "program": "dft", "known_error": "On metals with no moment on V to Ni or in an f shell in our tests, it told rightly whether a magnet has a net moment or is an antiferromagnet in 4 of 7, gave moments to 7 of 18 that have no magnetic order, and made weak magnets' moments several times too large. Its competing phases and elements may have used any of our builds. Put on one zero, their energies agreed within 0.13 meV per atom in nine of ten, but about one magnetic run in fifty ended in another state."}, "notes": ["The moments are spins alone, and a site's is that within a sphere whose radius is about 0.4 of its atom's shortest bond.", "A label such as Ti1 counts that element's sites, in the structure's order.", "The values with spin–orbit coupling rest on a further run, with no atom moved and the spins started along c. All the others leave it out.", "r²SCAN can give a metal moments that are too large, or that the real one lacks, and can choose the wrong order."], "caution": "Some of these results are doubtful; see the notes after them.", "values": {"magnetic_order": "ferrimagnetic", "kind_of_order_is_decided_in_this_method": false, "net_moment_μB_per_formula_unit": 1.42, "magnetisation_T": 0.1, "site_moments_μB": {"Ti1": -0.54, "Ti2": 0.77, "Pd2": 0.04}, "spin_polarisation_at_fermi_level_percent": -7, "with_spin_orbit": {"sizes_of_spin_moments_μB": {"Ti": {"from": 0.01, "to": 0.75}}, "net_spin_moment_μB_per_formula_unit": 1.3}, "without_it_on_the_same_k_points": {"sizes_of_spin_moments_μB": {"Ti": {"from": 0.01, "to": 0.77}}, "net_spin_moment_μB_per_formula_unit": 1.36}, "list_of_orders": [{"order": "spins opposed in none of the Ti1–Ti1 pairs at 3.05 Å, all of the Ti1–Ti2 pairs at 3.46 Å and all of the Ti2–Ti2 pairs at 10.05 Å", "energy_meV_per_magnetic_atom": -5.0}, {"order": "the ground state's order (spins opposed in none of the Ti1–Ti1 pairs at 3.05 Å, all of the Ti1–Ti2 pairs at 3.46 Å and none of the Ti2–Ti2 pairs at 10.05 Å)", "energy_meV_per_magnetic_atom": -4.8}, {"order": "parallel spins", "energy_meV_per_magnetic_atom": 0}]}, "structure": {"cell": {"a": 3.046, "c": 17.045}, "sites": [["Ti", "1a", 0, 0, 0], ["Ti", "2g", 0, 0, 0.2031], ["Ti", "2g", 0, 0, 0.4064], ["W", "1d", 0.5, 0.5, 0.5], ["Pd", "2h", 0.5, 0.5, 0.0978], ["Pd", "2h", 0.5, 0.5, 0.3083]], "relaxed_in": "r²SCAN", "starting_structure": "a calculated one from the Alexandria database"}, "ground_state": {"method": "r²SCAN", "program": "dft", "energy_above_hull_meV_per_atom": 57}, "notes_on_the_results": {"notes": ["By their coarse meshes of k-points, the list's energies can be several meV off.", "The polarisation is averaged over about 0.1 eV, and is negative since it favours the minority spin.", "The magnetic order is undecided, since the lowest states are too close to rank with confidence. One of them has opposed spins and no net moment, and the values are for another. Spins are parallel out to 3.05 Å, and opposed in all of the Ti1–Ti2 pairs at 3.46 Å and in none of the Ti1–Ti1 pairs at 4.31 Å.", "This is the lowest state found from 15 collinear starts. The list's distances and energies, per magnetic atom, are from rougher runs with fewer k-points, on the structure relaxed from parallel spins. With the two compared states relaxed and with the full k-points, this state lies 6.2 meV per magnetic atom below parallel spins. The order that is lowest in the list ends 0.5 meV per magnetic atom above this one. The list leaves out further states, from +0.7 up. The atoms that count as magnetic here are 3/5 of the Ti."]}}